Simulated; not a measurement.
{"formula": "BaLaAuS3", "space_group": "Pnma", "property": "band gap", "method": {"name": "HSE06, without phonons or spin–orbit coupling, but for the values that name the coupling", "program": "dft", "known_error": "In our tests on 150 semiconductors to which it gave 1 to 4 eV, HSE06 missed the measured gap by 0.3 eV on average, and was up to about 1 eV too narrow in ionic ones."}, "notes": ["The change that spin–orbit coupling makes to the gap is from HSE06 made self-consistent with it."], "structure": {"cell": {"a": 10.695, "b": 4.205, "c": 13.652}, "sites": [["Ba", "4c", 0.2409, 0.25, 0.003], ["La", "4c", 0.4952, 0.25, 0.7537], ["Au", "4c", 0.2544, 0.25, 0.284], ["S", "4c", 0.0679, 0.25, 0.393], ["S", "4c", 0.247, 0.25, 0.6713], ["S", "4c", 0.4457, 0.25, 0.3885]], "relaxed_in": "r²SCAN+rVV10", "starting_structure": "a calculated one from the Open Quantum Materials Database"}, "values": {"band_gap_eV": 2.53, "gap_type": "direct", "valence_top_at": "Γ", "conduction_bottom_at": "Γ", "least_direct_gap_eV": 2.53, "band_gap_with_spin_orbit_eV": 2.51, "least_direct_gap_with_spin_orbit_eV": 2.51}, "ground_state": {"method": "r²SCAN+rVV10", "program": "dft", "energy_above_hull_meV_per_atom": 27, "band_gap_eV": 2.03, "band_gap_with_spin_orbit_eV": 2.01, "magnetic_order": "none"}, "run_times": {"this_property": ["HSE06 single point with band energies (24 atoms, 24 k-points, bands at 4 k-points): 39 s on 32 vCPUs (AMD EPYC).", "HSE06 single point (24 atoms, 6 k-points): 19 s on 16 vCPUs (AMD EPYC).", "HSE06+SOC single point (24 atoms, 6 k-points): 89 s on 16 vCPUs (AMD EPYC).", "Together these used 50 vCPU-minutes."]}}